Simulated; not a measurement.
{"material": "amorphous Y₀.₇Tb₀.₃O₁.₀₉N₀.₂₇ on 4H-SiC", "family": "amorphous insulators on GaN and silicon carbide", "design": {"channel": "4H-SiC", "host": "Y", "guest": "Tb", "share": 0.3, "nitrogen": 0.2}, "what": "one periodic stack of amorphous Y₀.₇Tb₀.₃O₁.₀₉N₀.₂₇ and 4H-SiC(0001), with two interfaces", "formula": "Tb12Y28C120H24N14O51Si120", "method": "Quenched from the melt with the learned potential PET-MAD, and partly relaxed in r²SCAN (our DFT code) with the channel's inner planes held. The barriers use this stack's line-up, HSE06 edges for the channel, and dielectric-dependent PBE0 edges for the vibrating glass. The channel is two mirrored halves, whose backs are capped with hydrogen and face each other across a gap.", "check_against_measurements": {"summary": "Barriers for holes were compared with 18 photoemission values from three groups, mostly of simple oxides on GaN. A change of insulator within one group's values was 0.63 eV off, against 1.03 eV for predicting no change, but among the metal oxides alone it was hardly better than predicting no change. Barriers for electrons failed the same check (1.6 eV off, no better than no change), and oxynitrides, the interface's own dipole and the other properties are unchecked.", "properties": {"barrier for holes": {"bar": "missed, with an error in a change of 0.63 eV, where 0.5 was allowed and predicting no change gives 1.03", "least_change_taken_as_resolved": "0.65 eV"}}, "failed": {"barrier for electrons": "an error in a change of 1.63 eV, against a bar of 0.50 and 1.60 for predicting no change"}}, "known_limit": "Against 12 measured cases on GaN and SiC, ten of this method's conduction edges were within about 0.8 eV, as often high as low. MgO's was about 3 eV too low, and that of an oxide of Al and Ti 1.5 eV too high. So a change in the barrier for electrons between insulators was no better than predicting none. Where our DFT code holds a lanthanide's 4f shell in the core, it uses pslibrary's PAW files with an added f projector. That projector was set by agreement with VASP, so a repeat in VASP isn't wholly independent.", "caveats": ["The learned potential treated Tb as Y. DFT has Tb with its 4f shell in the core, so the edges leave out any 4f levels.", "By our own rule, a cell is partly crystallised if its cations' strongest Bragg peak is over half a perfect crystal's. Glassy ones have 0.15 to 0.4 of it, and some lie between.", "The hybrid's gaps of these glasses can miss those of real films by about 2 eV either way. Silica's is 9.9 eV against a measured 8.9 (Afanas'ev and Stesmans, 2000), and MgO's barriers on GaN are 2.3 eV for holes and 0.1 for electrons, against a measured 1.2 and 2.8 (Supardan and colleagues, 2019)."], "quench_ps": 13.8, "partly_crystallised": false, "strongest_bragg_peak_of_the_cations": 0.32, "barriers_ev": {"electrons": -0.77, "holes": 1.476}, "r2scan_gap_at_one_k_point_ev": 1.537, "largest_force_left_ev_angstrom": 0.053, "structure_from_learned_potential": {"lattice_angstrom": [[9.228, 5.328, 0.0], [-9.228, 5.328, 0.0], [0.0, 0.0, 47.618]], "sites_fractional": [["Si", 0.0017, 0.505, 0.5763], ["Si", 0.1696, 0.8384, 0.577], ["Si", 0.0037, 0.0059, 0.5753], ["Si", 0.1665, 0.3408, 0.5743], ["Si", 0.3353, 0.6703, 0.5765], ["Si", 0.3358, 0.1709, 0.5746], ["Si", 0.4944, 0.4965, 0.575], ["Si", 0.6688, 0.838, 0.5759], ["Si", 0.5074, 0.0079, 0.5766], ["Si", 0.6694, 0.338, 0.5755], ["Si", 0.836, 0.6712, 0.577], ["Si", 0.8373, 0.1753, 0.5757], ["C", 0.1688, 0.6714, 0.5633], ["C", 0.3353, 0.0024, 0.5629], ["C", 0.1685, 0.1724, 0.5621], ["C", 0.3339, 0.5049, 0.5618], ["C", 0.5022, 0.8365, 0.563], ["C", 0.5024, 0.3357, 0.5616], ["C", 0.6672, 0.6682, 0.5638], ["C", 0.8353, 0.0043, 0.5629], ["C", 0.6708, 0.1732, 0.5619], ["C", 0.8358, 0.5059, 0.5631], ["C", 0.0017, 0.8363, 0.5633], ["C", 0.001, 0.3399, 0.5617], ["Si", 0.1671, 0.6676, 0.5232], ["Si", 0.3335, 0.9999, 0.523], ["Si", 0.1668, 0.1675, 0.5225], ["Si", 0.3334, 0.5011, 0.5224], ["Si", 0.5002, 0.8337, 0.5231], ["Si", 0.5005, 0.3335, 0.5224], ["Si", 0.6669, 0.6669, 0.5232], ["Si", 0.8333, 0.0007, 0.5229], ["Si", 0.6672, 0.1678, 0.5227], ["Si", 0.8338, 0.5011, 0.523], ["Si", 0.0002, 0.8334, 0.5231], ["Si", 0.9998, 0.3346, 0.5225], ["C", 0.1667, 0.5, 0.5095], ["C", 0.3333, 0.8333, 0.5095], ["C", 0.1667, 1.0, 0.5095], ["C", 0.3333, 0.3333, 0.5095], ["C", 0.5, 0.6667, 0.5095], ["C", 0.5, 0.1667, 0.5095], ["C", 0.6667, 0.5, 0.5095], ["C", 0.8333, 0.8333, 0.5095], ["C", 0.6667, 1.0, 0.5095], ["C", 0.8333, 0.3333, 0.5095], ["C", 0.0, 0.6667, 0.5095], ["C", 0.0, 0.1667, 0.5095], ["Si", 0.1667, 0.5, 0.4698], ["Si", 0.3333, 0.8333, 0.4698], ["Si", 0.1667, 1.0, 0.4698], ["Si", 0.3333, 0.3333, 0.4698], ["Si", 0.5, 0.6667, 0.4698], ["Si", 0.5, 0.1667, 0.4698], ["Si", 0.6667, 0.5, 0.4698], ["Si", 0.8333, 0.8333, 0.4698], ["Si", 0.6667, 1.0, 0.4698], ["Si", 0.8333, 0.3333, 0.4698], ["Si", 0.0, 0.6667, 0.4698], ["Si", 0.0, 0.1667, 0.4698], ["C", 0.1667, 0.6667, 0.4565], ["C", 0.3333, 0.0, 0.4565], ["C", 0.1667, 0.1667, 0.4565], ["C", 0.3333, 0.5, 0.4565], ["C", 0.5, 0.8333, 0.4565], ["C", 0.5, 0.3333, 0.4565], ["C", 0.6667, 0.6667, 0.4565], ["C", 0.8333, 0.0, 0.4565], ["C", 0.6667, 0.1667, 0.4565], ["C", 0.8333, 0.5, 0.4565], ["C", 0.0, 0.8333, 0.4565], ["C", 0.0, 0.3333, 0.4565], ["Si", 0.1667, 0.6667, 0.4169], ["Si", 0.3333, 0.0, 0.4169], ["Si", 0.1667, 0.1667, 0.4169], ["Si", 0.3333, 0.5, 0.4169], ["Si", 0.5, 0.8333, 0.4169], ["Si", 0.5, 0.3333, 0.4169], ["Si", 0.6667, 0.6667, 0.4169], ["Si", 0.8333, 0.0, 0.4169], ["Si", 0.6667, 0.1667, 0.4169], ["Si", 0.8333, 0.5, 0.4169], ["Si", 0.0, 0.8333, 0.4169], ["Si", 0.0, 0.3333, 0.4169], ["C", 1.0, 0.5, 0.4038], ["C", 0.1667, 0.8333, 0.4038], ["C", 0.0, 0.0, 0.4038], ["C", 0.1667, 0.3333, 0.4038], ["C", 0.3333, 0.6667, 0.4038], ["C", 0.3333, 0.1667, 0.4038], ["C", 0.5, 0.5, 0.4038], ["C", 0.6667, 0.8333, 0.4038], ["C", 0.5, 1.0, 0.4038], ["C", 0.6667, 0.3333, 0.4038], ["C", 0.8333, 0.6667, 0.4038], ["C", 0.8333, 0.1667, 0.4038], ["Si", 1.0, 0.5, 0.364], ["Si", 0.1667, 0.8333, 0.364], ["Si", 0.0, 0.0, 0.364], ["Si", 0.1667, 0.3333, 0.364], ["Si", 0.3333, 0.6667, 0.364], ["Si", 0.3333, 0.1667, 0.364], ["Si", 0.5, 0.5, 0.364], ["Si", 0.6667, 0.8333, 0.364], ["Si", 0.5, 1.0, 0.364], ["Si", 0.6667, 0.3333, 0.364], ["Si", 0.8333, 0.6667, 0.364], ["Si", 0.8333, 0.1667, 0.364], ["C", 0.1667, 0.6667, 0.3508], ["C", 0.3333, 0.0, 0.3508], ["C", 0.1667, 0.1667, 0.3508], ["C", 0.3333, 0.5, 0.3508], ["C", 0.5, 0.8333, 0.3508], ["C", 0.5, 0.3333, 0.3508], ["C", 0.6667, 0.6667, 0.3508], ["C", 0.8333, 0.0, 0.3508], ["C", 0.6667, 0.1667, 0.3508], ["C", 0.8333, 0.5, 0.3508], ["C", 0.0, 0.8333, 0.3508], ["C", 0.0, 0.3333, 0.3508], ["H", 0.1667, 0.6667, 0.3283], ["H", 0.3333, 0.0, 0.3283], ["H", 0.1667, 0.1667, 0.3283], ["H", 0.3333, 0.5, 0.3283], ["H", 0.5, 0.8333, 0.3283], ["H", 0.5, 0.3333, 0.3283], ["H", 0.6667, 0.6667, 0.3283], ["H", 0.8333, 0.0, 0.3283], ["H", 0.6667, 0.1667, 0.3283], ["H", 0.8333, 0.5, 0.3283], ["H", 0.0, 0.8333, 0.3283], ["H", 0.0, 0.3333, 0.3283], ["Si", 0.0014, 0.5011, 1.0], ["Si", 0.1664, 0.8329, 0.0001], ["Si", 0.9932, 0.9893, 0.0015], ["Si", 0.1634, 0.3301, 0.0001], ["Si", 0.334, 0.6706, 0.0012], ["Si", 0.3305, 0.1685, 0.9997], ["Si", 0.4943, 0.5013, 0.999], ["Si", 0.6653, 0.8328, 0.9987], ["Si", 0.4961, 0.9995, 0.999], ["Si", 0.6619, 0.3306, 0.9993], ["Si", 0.8191, 0.6538, 0.0021], ["Si", 0.8334, 0.1643, 0.9965], ["C", 0.166, 0.6674, 0.0135], ["C", 0.331, 0.0009, 0.013], ["C", 0.1613, 0.1624, 0.0131], ["C", 0.3287, 0.499, 0.013], ["C", 0.5004, 0.8357, 0.0132], ["C", 0.4981, 0.3352, 0.0127], ["C", 0.6596, 0.6654, 0.0138], ["C", 0.8311, 0.9989, 0.0127], ["C", 0.6656, 0.165, 0.0114], ["C", 0.8307, 0.4934, 0.0135], ["C", 0.9944, 0.8237, 0.0134], ["C", 0.9977, 0.3319, 0.0124], ["Si", 0.1665, 0.6668, 0.053], ["Si", 0.3332, 0.0002, 0.0527], ["Si", 0.1657, 0.1661, 0.0528], ["Si", 0.3326, 0.4998, 0.0528], ["Si", 0.5006, 0.8342, 0.0527], ["Si", 0.5, 0.3339, 0.0525], ["Si", 0.665, 0.6666, 0.053], ["Si", 0.8326, 0.0002, 0.0524], ["Si", 0.6668, 0.1663, 0.0519], ["Si", 0.8328, 0.4982, 0.053], ["Si", 0.9992, 0.8316, 0.0531], ["Si", 0.9992, 0.3327, 0.0523], ["C", 0.1667, 0.5, 0.066], ["C", 0.3333, 0.8333, 0.066], ["C", 0.1667, 1.0, 0.066], ["C", 0.3333, 0.3333, 0.066], ["C", 0.5, 0.6667, 0.066], ["C", 0.5, 0.1667, 0.066], ["C", 0.6667, 0.5, 0.066], ["C", 0.8333, 0.8333, 0.066], ["C", 0.6667, 1.0, 0.066], ["C", 0.8333, 0.3333, 0.066], ["C", 0.0, 0.6667, 0.066], ["C", 0.0, 0.1667, 0.066], ["Si", 0.1667, 0.5, 0.1058], ["Si", 0.3333, 0.8333, 0.1058], ["Si", 0.1667, 1.0, 0.1058], ["Si", 0.3333, 0.3333, 0.1058], ["Si", 0.5, 0.6667, 0.1058], ["Si", 0.5, 0.1667, 0.1058], ["Si", 0.6667, 0.5, 0.1058], ["Si", 0.8333, 0.8333, 0.1058], ["Si", 0.6667, 1.0, 0.1058], ["Si", 0.8333, 0.3333, 0.1058], ["Si", 0.0, 0.6667, 0.1058], ["Si", 0.0, 0.1667, 0.1058], ["C", 0.1667, 0.6667, 0.119], ["C", 0.3333, 0.0, 0.119], ["C", 0.1667, 0.1667, 0.119], ["C", 0.3333, 0.5, 0.119], ["C", 0.5, 0.8333, 0.119], ["C", 0.5, 0.3333, 0.119], ["C", 0.6667, 0.6667, 0.119], ["C", 0.8333, 0.0, 0.119], ["C", 0.6667, 0.1667, 0.119], ["C", 0.8333, 0.5, 0.119], ["C", 0.0, 0.8333, 0.119], ["C", 0.0, 0.3333, 0.119], ["Si", 0.1667, 0.6667, 0.1586], ["Si", 0.3333, 0.0, 0.1586], ["Si", 0.1667, 0.1667, 0.1586], ["Si", 0.3333, 0.5, 0.1586], ["Si", 0.5, 0.8333, 0.1586], ["Si", 0.5, 0.3333, 0.1586], ["Si", 0.6667, 0.6667, 0.1586], ["Si", 0.8333, 0.0, 0.1586], ["Si", 0.6667, 0.1667, 0.1586], ["Si", 0.8333, 0.5, 0.1586], ["Si", 0.0, 0.8333, 0.1586], ["Si", 0.0, 0.3333, 0.1586], ["C", 1.0, 0.5, 0.1717], ["C", 0.1667, 0.8333, 0.1717], ["C", 0.0, 0.0, 0.1717], ["C", 0.1667, 0.3333, 0.1717], ["C", 0.3333, 0.6667, 0.1717], ["C", 0.3333, 0.1667, 0.1717], ["C", 0.5, 0.5, 0.1717], ["C", 0.6667, 0.8333, 0.1717], ["C", 0.5, 1.0, 0.1717], ["C", 0.6667, 0.3333, 0.1717], ["C", 0.8333, 0.6667, 0.1717], ["C", 0.8333, 0.1667, 0.1717], ["Si", 1.0, 0.5, 0.2115], ["Si", 0.1667, 0.8333, 0.2115], ["Si", 0.0, 0.0, 0.2115], ["Si", 0.1667, 0.3333, 0.2115], ["Si", 0.3333, 0.6667, 0.2115], ["Si", 0.3333, 0.1667, 0.2115], ["Si", 0.5, 0.5, 0.2115], ["Si", 0.6667, 0.8333, 0.2115], ["Si", 0.5, 1.0, 0.2115], ["Si", 0.6667, 0.3333, 0.2115], ["Si", 0.8333, 0.6667, 0.2115], ["Si", 0.8333, 0.1667, 0.2115], ["C", 0.1667, 0.6667, 0.2248], ["C", 0.3333, 0.0, 0.2248], ["C", 0.1667, 0.1667, 0.2248], ["C", 0.3333, 0.5, 0.2248], ["C", 0.5, 0.8333, 0.2248], ["C", 0.5, 0.3333, 0.2248], ["C", 0.6667, 0.6667, 0.2248], ["C", 0.8333, 0.0, 0.2248], ["C", 0.6667, 0.1667, 0.2248], ["C", 0.8333, 0.5, 0.2248], ["C", 0.0, 0.8333, 0.2248], ["C", 0.0, 0.3333, 0.2248], ["H", 0.1667, 0.6667, 0.2472], ["H", 0.3333, 0.0, 0.2472], ["H", 0.1667, 0.1667, 0.2472], ["H", 0.3333, 0.5, 0.2472], ["H", 0.5, 0.8333, 0.2472], ["H", 0.5, 0.3333, 0.2472], ["H", 0.6667, 0.6667, 0.2472], ["H", 0.8333, 0.0, 0.2472], ["H", 0.6667, 0.1667, 0.2472], ["H", 0.8333, 0.5, 0.2472], ["H", 0.0, 0.8333, 0.2472], ["H", 0.0, 0.3333, 0.2472], ["Y", 0.8764, 0.0426, 0.7484], ["O", 0.338, 0.683, 0.9667], ["O", 0.4422, 0.7697, 0.7342], ["Y", 0.8354, 0.4875, 0.6427], ["O", 0.0132, 0.9097, 0.7914], ["O", 0.837, 0.6753, 0.613], ["O", 0.0156, 0.0112, 0.6095], ["O", 0.167, 0.8369, 0.9653], ["N", 0.2551, 0.6921, 0.6735], ["O", 0.7861, 0.6284, 0.9124], ["Y", 0.3322, 0.7502, 0.7916], ["Y", 0.3906, 0.6086, 0.6948], ["O", 0.5529, 0.0212, 0.6655], ["N", 0.9465, 0.4191, 0.6764], ["Y", 0.5378, 0.9832, 0.7104], ["O", 0.0183, 0.4069, 0.844], ["Tb", 0.2783, 0.3594, 0.753], ["Tb", 0.037, 0.887, 0.6427], ["O", 0.6729, 0.3478, 0.6102], ["O", 0.267, 0.078, 0.6608], ["O", 0.3035, 0.5268, 0.782], ["O", 0.6043, 0.713, 0.6747], ["Tb", 0.9527, 0.7341, 0.7599], ["O", 0.7312, 0.7684, 0.8489], ["Y", 0.1536, 0.4974, 0.6421], ["Y", 0.4341, 0.2439, 0.8174], ["N", 0.4765, 0.1508, 0.7225], ["O", 0.041, 0.186, 0.8959], ["N", 0.0114, 0.6882, 0.8547], ["Y", 0.2129, 0.1486, 0.877], ["N", 0.6227, 0.3948, 0.6719], ["O", 0.3397, 0.0709, 0.8486], ["Y", 0.0643, 0.6578, 0.6985], ["O", 0.7321, 0.2636, 0.8981], ["O", 0.3288, 0.1765, 0.9658], ["Y", 0.7431, 0.3278, 0.7079], ["O", 0.0911, 0.943, 0.9107], ["N", 0.3055, 0.6683, 0.837], ["Y", 0.718, 0.6351, 0.7047], ["O", 0.0937, 0.1882, 0.7309], ["Tb", 0.3217, 0.0262, 0.9362], ["O", 0.8541, 0.5501, 0.7268], ["Y", 0.1864, 0.211, 0.6367], ["O", 0.4815, 0.9938, 0.9645], ["Y", 0.2023, 0.511, 0.9389], ["Y", 0.9067, 0.5089, 0.8245], ["Tb", 0.3533, 0.8486, 0.6379], ["O", 0.864, 0.1161, 0.7915], ["O", 0.9572, 0.0718, 0.6603], ["Y", 0.5476, 0.8018, 0.848], ["O", 0.6618, 0.8325, 0.9647], ["O", 0.3174, 0.326, 0.843], ["Tb", 0.7342, 0.0261, 0.6391], ["O", 0.7895, 0.6249, 0.9685], ["O", 0.0346, 0.9818, 0.8487], ["Y", 0.6295, 0.6397, 0.634], ["O", 0.0002, 0.5086, 0.6109], ["O", 0.3387, 0.1785, 0.6088], ["N", 0.5251, 0.0199, 0.6117], ["O", 0.3736, 0.9824, 0.7934], ["Y", 0.1467, 0.8813, 0.8247], ["Tb", 0.2217, 0.4412, 0.8242], ["Y", 0.53, 0.1173, 0.878], ["O", 0.3224, 0.225, 0.7788], ["Y", 0.1691, 0.6283, 0.876], ["O", 0.1417, 0.8294, 0.7341], ["O", 0.1681, 0.8403, 0.6124], ["O", 0.1644, 0.3539, 0.6084], ["O", 0.0595, 0.6662, 0.7947], ["Tb", 0.8625, 0.9424, 0.8175], ["O", 0.6591, 0.3351, 0.9641], ["Tb", 0.5033, 0.1848, 0.6379], ["Tb", 0.5604, 0.6969, 0.76], ["N", 0.779, 0.1324, 0.7183], ["O", 0.3507, 0.6534, 0.9071], ["Y", 0.0155, 0.1349, 0.9408], ["N", 0.2422, 0.3795, 0.6724], ["Y", 0.5032, 0.8359, 0.9373], ["O", 0.4765, 0.4824, 0.609], ["O", 0.9846, 0.962, 0.9671], ["Tb", 0.8973, 0.781, 0.8772], ["Y", 0.9617, 0.7712, 0.9437], ["O", 0.6734, 0.8365, 0.6113], ["O", 0.847, 0.1856, 0.6097], ["Y", 0.004, 0.2385, 0.6918], ["Y", 0.8363, 0.3424, 0.9386], ["O", 0.4832, 0.5039, 0.9647], ["O", 0.0316, 0.4502, 0.9071], ["N", 0.7821, 0.7916, 0.7428], ["Y", 0.5918, 0.4512, 0.935], ["O", 0.3286, 0.6687, 0.6114], ["N", 0.6811, 0.0514, 0.851], ["O", 0.0137, 0.5119, 0.9651], ["N", 0.472, 0.4923, 0.726], ["Y", 0.4071, 0.286, 0.6947], ["Y", 0.3024, 0.0396, 0.7537], ["O", 0.6684, 0.3153, 0.8172], ["O", 0.9163, 0.701, 0.6709], ["O", 0.4293, 0.9461, 0.9064], ["O", 0.1651, 0.3263, 0.9651], ["Y", 0.8909, 0.2376, 0.8748], ["Tb", 0.655, 0.0897, 0.8058], ["N", 0.5756, 0.8399, 0.7999], ["O", 0.4149, 0.2228, 0.9053], ["N", 0.848, 0.1696, 0.9604]]}, "structure_after_r2scan": {"lattice_angstrom": [[9.228, 5.328, 0.0], [-9.228, 5.328, 0.0], [0.0, 0.0, 47.618]], "sites_fractional": [["Si", 0.0023, 0.5021, 0.5761], ["Si", 0.1685, 0.8355, 0.5767], ["Si", 0.0033, 0.0025, 0.5749], ["Si", 0.1663, 0.3365, 0.574], ["Si", 0.3343, 0.6672, 0.5763], ["Si", 0.3365, 0.168, 0.574], ["Si", 0.4931, 0.4933, 0.5747], ["Si", 0.6679, 0.8344, 0.5755], ["Si", 0.5069, 0.0032, 0.5765], ["Si", 0.6688, 0.3356, 0.575], ["Si", 0.8362, 0.6681, 0.5767], ["Si", 0.8368, 0.1728, 0.5757], ["C", 0.1684, 0.669, 0.5632], ["C", 0.3354, 0.9996, 0.5628], ["C", 0.1687, 0.1693, 0.5618], ["C", 0.3331, 0.5021, 0.5617], ["C", 0.5015, 0.8331, 0.5628], ["C", 0.5023, 0.3338, 0.5613], ["C", 0.6668, 0.6652, 0.5638], ["C", 0.8348, 0.002, 0.563], ["C", 0.6699, 0.1703, 0.562], ["C", 0.836, 0.5031, 0.563], ["C", 0.0011, 0.8335, 0.563], ["C", 0.001, 0.3369, 0.5618], ["Si", 0.167, 0.6671, 0.5231], ["Si", 0.3336, 0.9993, 0.523], ["Si", 0.1669, 0.167, 0.5224], ["Si", 0.3332, 0.5007, 0.5224], ["Si", 0.5, 0.8331, 0.523], ["Si", 0.5005, 0.3332, 0.5222], ["Si", 0.6667, 0.6662, 0.5231], ["Si", 0.8332, 0.0004, 0.5229], ["Si", 0.6671, 0.1672, 0.5227], ["Si", 0.834, 0.5006, 0.5229], ["Si", 0.0001, 0.8328, 0.5229], ["Si", 0.9997, 0.3341, 0.5225], ["C", 0.1667, 0.5, 0.5095], ["C", 0.3333, 0.8333, 0.5095], ["C", 0.1667, 1.0, 0.5095], ["C", 0.3333, 0.3333, 0.5095], ["C", 0.5, 0.6667, 0.5095], ["C", 0.5, 0.1667, 0.5095], ["C", 0.6667, 0.5, 0.5095], ["C", 0.8333, 0.8333, 0.5095], ["C", 0.6667, 1.0, 0.5095], ["C", 0.8333, 0.3333, 0.5095], ["C", 0.0, 0.6667, 0.5095], ["C", 0.0, 0.1667, 0.5095], ["Si", 0.1667, 0.5, 0.4698], ["Si", 0.3333, 0.8333, 0.4698], ["Si", 0.1667, 1.0, 0.4698], ["Si", 0.3333, 0.3333, 0.4698], ["Si", 0.5, 0.6667, 0.4698], ["Si", 0.5, 0.1667, 0.4698], ["Si", 0.6667, 0.5, 0.4698], ["Si", 0.8333, 0.8333, 0.4698], ["Si", 0.6667, 1.0, 0.4698], ["Si", 0.8333, 0.3333, 0.4698], ["Si", 0.0, 0.6667, 0.4698], ["Si", 0.0, 0.1667, 0.4698], ["C", 0.1667, 0.6667, 0.4565], ["C", 0.3333, 0.0, 0.4565], ["C", 0.1667, 0.1667, 0.4565], ["C", 0.3333, 0.5, 0.4565], ["C", 0.5, 0.8333, 0.4565], ["C", 0.5, 0.3333, 0.4565], ["C", 0.6667, 0.6667, 0.4565], ["C", 0.8333, 0.0, 0.4565], ["C", 0.6667, 0.1667, 0.4565], ["C", 0.8333, 0.5, 0.4565], ["C", 0.0, 0.8333, 0.4565], ["C", 0.0, 0.3333, 0.4565], ["Si", 0.1667, 0.6667, 0.4169], ["Si", 0.3333, 0.0, 0.4169], ["Si", 0.1667, 0.1667, 0.4169], ["Si", 0.3333, 0.5, 0.4169], ["Si", 0.5, 0.8333, 0.4169], ["Si", 0.5, 0.3333, 0.4169], ["Si", 0.6667, 0.6667, 0.4169], ["Si", 0.8333, 0.0, 0.4169], ["Si", 0.6667, 0.1667, 0.4169], ["Si", 0.8333, 0.5, 0.4169], ["Si", 0.0, 0.8333, 0.4169], ["Si", 0.0, 0.3333, 0.4169], ["C", 1.0, 0.5, 0.4038], ["C", 0.1667, 0.8333, 0.4038], ["C", 0.0, 0.0, 0.4038], ["C", 0.1667, 0.3333, 0.4038], ["C", 0.3333, 0.6667, 0.4038], ["C", 0.3333, 0.1667, 0.4038], ["C", 0.5, 0.5, 0.4038], ["C", 0.6667, 0.8333, 0.4038], ["C", 0.5, 1.0, 0.4038], ["C", 0.6667, 0.3333, 0.4038], ["C", 0.8333, 0.6667, 0.4038], ["C", 0.8333, 0.1667, 0.4038], ["Si", 1.0, 0.5, 0.364], ["Si", 0.1667, 0.8333, 0.364], ["Si", 0.0, 0.0, 0.364], ["Si", 0.1667, 0.3333, 0.364], ["Si", 0.3333, 0.6667, 0.364], ["Si", 0.3333, 0.1667, 0.364], ["Si", 0.5, 0.5, 0.364], ["Si", 0.6667, 0.8333, 0.364], ["Si", 0.5, 1.0, 0.364], ["Si", 0.6667, 0.3333, 0.364], ["Si", 0.8333, 0.6667, 0.364], ["Si", 0.8333, 0.1667, 0.364], ["C", 0.1667, 0.6667, 0.3508], ["C", 0.3333, 0.0, 0.3508], ["C", 0.1667, 0.1667, 0.3508], ["C", 0.3333, 0.5, 0.3508], ["C", 0.5, 0.8333, 0.3508], ["C", 0.5, 0.3333, 0.3508], ["C", 0.6667, 0.6667, 0.3508], ["C", 0.8333, 0.0, 0.3508], ["C", 0.6667, 0.1667, 0.3508], ["C", 0.8333, 0.5, 0.3508], ["C", 0.0, 0.8333, 0.3508], ["C", 0.0, 0.3333, 0.3508], ["H", 0.1667, 0.6667, 0.3283], ["H", 0.3333, 0.0, 0.3283], ["H", 0.1667, 0.1667, 0.3283], ["H", 0.3333, 0.5, 0.3283], ["H", 0.5, 0.8333, 0.3283], ["H", 0.5, 0.3333, 0.3283], ["H", 0.6667, 0.6667, 0.3283], ["H", 0.8333, 0.0, 0.3283], ["H", 0.6667, 0.1667, 0.3283], ["H", 0.8333, 0.5, 0.3283], ["H", 0.0, 0.8333, 0.3283], ["H", 0.0, 0.3333, 0.3283], ["Si", 0.9999, 0.5002, 0.9998], ["Si", 0.168, 0.8318, 0.0002], ["Si", 0.9952, 0.9903, 0.0011], ["Si", 0.1653, 0.3303, 0.0009], ["Si", 0.3346, 0.67, 0.002], ["Si", 0.331, 0.1671, 0.9991], ["Si", 0.4943, 0.5013, 1.0], ["Si", 0.6672, 0.8318, 0.9991], ["Si", 0.498, 0.9982, 0.9992], ["Si", 0.6634, 0.3299, 0.9995], ["Si", 0.8205, 0.6549, 0.0022], ["Si", 0.8355, 0.1637, 0.9967], ["C", 0.1654, 0.6659, 0.0135], ["C", 0.3326, 0.0004, 0.0128], ["C", 0.1628, 0.162, 0.013], ["C", 0.3293, 0.4989, 0.0137], ["C", 0.5019, 0.8349, 0.0134], ["C", 0.4984, 0.3338, 0.0124], ["C", 0.6611, 0.6649, 0.0141], ["C", 0.8327, 0.9982, 0.0126], ["C", 0.6669, 0.1645, 0.0114], ["C", 0.8309, 0.494, 0.0135], ["C", 0.9958, 0.8245, 0.013], ["C", 0.9987, 0.3321, 0.0124], ["Si", 0.1661, 0.6664, 0.0531], ["Si", 0.3334, 0.0002, 0.0525], ["Si", 0.1658, 0.1657, 0.0528], ["Si", 0.3327, 0.4998, 0.0531], ["Si", 0.501, 0.8341, 0.0528], ["Si", 0.4999, 0.3334, 0.0524], ["Si", 0.6652, 0.6665, 0.0532], ["Si", 0.8329, 0.0001, 0.0524], ["Si", 0.6671, 0.1662, 0.052], ["Si", 0.8329, 0.4983, 0.053], ["Si", 0.9992, 0.8315, 0.053], ["Si", 0.9993, 0.3328, 0.0524], ["C", 0.1667, 0.5, 0.066], ["C", 0.3333, 0.8333, 0.066], ["C", 0.1667, 1.0, 0.066], ["C", 0.3333, 0.3333, 0.066], ["C", 0.5, 0.6667, 0.066], ["C", 0.5, 0.1667, 0.066], ["C", 0.6667, 0.5, 0.066], ["C", 0.8333, 0.8333, 0.066], ["C", 0.6667, 1.0, 0.066], ["C", 0.8333, 0.3333, 0.066], ["C", 0.0, 0.6667, 0.066], ["C", 0.0, 0.1667, 0.066], ["Si", 0.1667, 0.5, 0.1058], ["Si", 0.3333, 0.8333, 0.1058], ["Si", 0.1667, 1.0, 0.1058], ["Si", 0.3333, 0.3333, 0.1058], ["Si", 0.5, 0.6667, 0.1058], ["Si", 0.5, 0.1667, 0.1058], ["Si", 0.6667, 0.5, 0.1058], ["Si", 0.8333, 0.8333, 0.1058], ["Si", 0.6667, 1.0, 0.1058], ["Si", 0.8333, 0.3333, 0.1058], ["Si", 0.0, 0.6667, 0.1058], ["Si", 0.0, 0.1667, 0.1058], ["C", 0.1667, 0.6667, 0.119], ["C", 0.3333, 0.0, 0.119], ["C", 0.1667, 0.1667, 0.119], ["C", 0.3333, 0.5, 0.119], ["C", 0.5, 0.8333, 0.119], ["C", 0.5, 0.3333, 0.119], ["C", 0.6667, 0.6667, 0.119], ["C", 0.8333, 0.0, 0.119], ["C", 0.6667, 0.1667, 0.119], ["C", 0.8333, 0.5, 0.119], ["C", 0.0, 0.8333, 0.119], ["C", 0.0, 0.3333, 0.119], ["Si", 0.1667, 0.6667, 0.1586], ["Si", 0.3333, 0.0, 0.1586], ["Si", 0.1667, 0.1667, 0.1586], ["Si", 0.3333, 0.5, 0.1586], ["Si", 0.5, 0.8333, 0.1586], ["Si", 0.5, 0.3333, 0.1586], ["Si", 0.6667, 0.6667, 0.1586], ["Si", 0.8333, 0.0, 0.1586], ["Si", 0.6667, 0.1667, 0.1586], ["Si", 0.8333, 0.5, 0.1586], ["Si", 0.0, 0.8333, 0.1586], ["Si", 0.0, 0.3333, 0.1586], ["C", 1.0, 0.5, 0.1717], ["C", 0.1667, 0.8333, 0.1717], ["C", 0.0, 0.0, 0.1717], ["C", 0.1667, 0.3333, 0.1717], ["C", 0.3333, 0.6667, 0.1717], ["C", 0.3333, 0.1667, 0.1717], ["C", 0.5, 0.5, 0.1717], ["C", 0.6667, 0.8333, 0.1717], ["C", 0.5, 1.0, 0.1717], ["C", 0.6667, 0.3333, 0.1717], ["C", 0.8333, 0.6667, 0.1717], ["C", 0.8333, 0.1667, 0.1717], ["Si", 1.0, 0.5, 0.2115], ["Si", 0.1667, 0.8333, 0.2115], ["Si", 0.0, 0.0, 0.2115], ["Si", 0.1667, 0.3333, 0.2115], ["Si", 0.3333, 0.6667, 0.2115], ["Si", 0.3333, 0.1667, 0.2115], ["Si", 0.5, 0.5, 0.2115], ["Si", 0.6667, 0.8333, 0.2115], ["Si", 0.5, 1.0, 0.2115], ["Si", 0.6667, 0.3333, 0.2115], ["Si", 0.8333, 0.6667, 0.2115], ["Si", 0.8333, 0.1667, 0.2115], ["C", 0.1667, 0.6667, 0.2248], ["C", 0.3333, 0.0, 0.2248], ["C", 0.1667, 0.1667, 0.2248], ["C", 0.3333, 0.5, 0.2248], ["C", 0.5, 0.8333, 0.2248], ["C", 0.5, 0.3333, 0.2248], ["C", 0.6667, 0.6667, 0.2248], ["C", 0.8333, 0.0, 0.2248], ["C", 0.6667, 0.1667, 0.2248], ["C", 0.8333, 0.5, 0.2248], ["C", 0.0, 0.8333, 0.2248], ["C", 0.0, 0.3333, 0.2248], ["H", 0.1667, 0.6667, 0.2472], ["H", 0.3333, 0.0, 0.2472], ["H", 0.1667, 0.1667, 0.2472], ["H", 0.3333, 0.5, 0.2472], ["H", 0.5, 0.8333, 0.2472], ["H", 0.5, 0.3333, 0.2472], ["H", 0.6667, 0.6667, 0.2472], ["H", 0.8333, 0.0, 0.2472], ["H", 0.6667, 0.1667, 0.2472], ["H", 0.8333, 0.5, 0.2472], ["H", 0.0, 0.8333, 0.2472], ["H", 0.0, 0.3333, 0.2472], ["Y", 0.8709, 0.005, 0.7455], ["O", 0.3387, 0.6829, 0.9676], ["O", 0.444, 0.7404, 0.7339], ["Y", 0.8354, 0.4726, 0.6419], ["O", 0.033, 0.8797, 0.7889], ["O", 0.8373, 0.6697, 0.6129], ["O", 0.0161, 0.0054, 0.609], ["O", 0.1702, 0.8329, 0.9653], ["N", 0.258, 0.6741, 0.6738], ["O", 0.7972, 0.6284, 0.9127], ["Y", 0.3306, 0.7163, 0.7904], ["Y", 0.3874, 0.5799, 0.6946], ["O", 0.5501, 0.0118, 0.6658], ["N", 0.9426, 0.392, 0.675], ["Y", 0.5271, 0.9511, 0.7096], ["O", 0.0205, 0.3752, 0.8441], ["Tb", 0.2722, 0.3242, 0.7522], ["Tb", 0.0256, 0.8733, 0.643], ["O", 0.6703, 0.3437, 0.6097], ["O", 0.2668, 0.0593, 0.6597], ["O", 0.3014, 0.4944, 0.7808], ["O", 0.6009, 0.6819, 0.6753], ["Tb", 0.9487, 0.6884, 0.7599], ["O", 0.7431, 0.7339, 0.8444], ["Y", 0.1545, 0.4834, 0.6412], ["Y", 0.4382, 0.2171, 0.8166], ["N", 0.4635, 0.1142, 0.7229], ["O", 0.0352, 0.144, 0.8945], ["N", 0.0218, 0.6608, 0.8548], ["Y", 0.2152, 0.1185, 0.8758], ["N", 0.621, 0.3683, 0.6735], ["O", 0.3445, 0.0416, 0.8466], ["Y", 0.0599, 0.6282, 0.6978], ["O", 0.7372, 0.2386, 0.8962], ["O", 0.3276, 0.1716, 0.965], ["Y", 0.7404, 0.2937, 0.7059], ["O", 0.1033, 0.9174, 0.9082], ["N", 0.3129, 0.6355, 0.8363], ["Y", 0.7125, 0.5977, 0.7038], ["O", 0.0899, 0.1513, 0.7291], ["Tb", 0.3315, 0.0199, 0.9359], ["O", 0.8513, 0.5119, 0.7259], ["Y", 0.1884, 0.1971, 0.6353], ["O", 0.4885, 0.9906, 0.9646], ["Y", 0.1964, 0.5087, 0.9415], ["Y", 0.9071, 0.477, 0.8255], ["Tb", 0.3439, 0.84, 0.6384], ["O", 0.8686, 0.0838, 0.7886], ["O", 0.9584, 0.0445, 0.66], ["Y", 0.5583, 0.7694, 0.8452], ["O", 0.6679, 0.8299, 0.965], ["O", 0.3244, 0.3002, 0.842], ["Tb", 0.7278, 0.0182, 0.6381], ["O", 0.7918, 0.6285, 0.9683], ["O", 0.0437, 0.9554, 0.8457], ["Y", 0.6301, 0.6343, 0.6327], ["O", 0.0025, 0.5041, 0.6109], ["O", 0.3431, 0.1747, 0.6082], ["N", 0.5242, 0.008, 0.6118], ["O", 0.3686, 0.9448, 0.7919], ["Y", 0.1572, 0.8507, 0.8241], ["Tb", 0.2218, 0.4085, 0.8232], ["Y", 0.5325, 0.0938, 0.8769], ["O", 0.3222, 0.196, 0.7786], ["Y", 0.1723, 0.5908, 0.8756], ["O", 0.1362, 0.7884, 0.7343], ["O", 0.1657, 0.8357, 0.612], ["O", 0.1634, 0.3424, 0.6082], ["O", 0.058, 0.6234, 0.7946], ["Tb", 0.8756, 0.9106, 0.8139], ["O", 0.6644, 0.3345, 0.9641], ["Tb", 0.5039, 0.1757, 0.637], ["Tb", 0.558, 0.6625, 0.7595], ["N", 0.7739, 0.0972, 0.7166], ["O", 0.3442, 0.6369, 0.9083], ["Y", 0.0257, 0.1418, 0.9408], ["N", 0.2371, 0.3566, 0.6721], ["Y", 0.5053, 0.8253, 0.9383], ["O", 0.4742, 0.4773, 0.6088], ["O", 0.9912, 0.9673, 0.9663], ["Tb", 0.9103, 0.7615, 0.8757], ["Y", 0.9709, 0.7759, 0.9438], ["O", 0.6722, 0.8304, 0.611], ["O", 0.8454, 0.1839, 0.6099], ["Y", 0.0047, 0.2113, 0.6905], ["Y", 0.8317, 0.328, 0.9372], ["O", 0.4833, 0.5091, 0.9657], ["O", 0.0333, 0.4122, 0.9074], ["N", 0.7808, 0.7542, 0.7431], ["Y", 0.6143, 0.4752, 0.9392], ["O", 0.3272, 0.6639, 0.6113], ["N", 0.6859, 0.0176, 0.8492], ["O", 0.0057, 0.5074, 0.9646], ["N", 0.4669, 0.4592, 0.7255], ["Y", 0.4009, 0.2502, 0.695], ["Y", 0.2883, 0.0023, 0.7542], ["O", 0.6719, 0.2858, 0.8172], ["O", 0.9151, 0.6765, 0.671], ["O", 0.4427, 0.9352, 0.9071], ["O", 0.1717, 0.3283, 0.9659], ["Y", 0.8909, 0.2025, 0.8744], ["Tb", 0.6605, 0.058, 0.8044], ["N", 0.5754, 0.8098, 0.7984], ["O", 0.4111, 0.1887, 0.9015], ["N", 0.8548, 0.1686, 0.9605]]}, "definitions": "The barrier for holes is the channel's valence edge less the insulator's, and that for electrons is the insulator's conduction edge less the channel's. By our own rule, the glass's valence edge passes over one filled level for every 20 anions, which in oxides usually puts it 0.2 to 0.7 eV under the highest, and with nitrogen can put it further. Its conduction edge passes over up to as many empty levels that are spread over fewer than ten atoms.", "run_times": ["r²SCAN and HSE06 on the channel's crystal in our DFT code (8 atoms): 8 s on 16 vCPUs (Intel Xeon).", "melt, quench and vibrations of the glass with PET-MAD, 6 runs (97 atoms): 1,461 to 2,241 s each on 4 vCPUs (AMD EPYC).", "r²SCAN relaxation of the glass in our DFT code, 6 runs (97 atoms): 212 to 545 s each on 16 vCPUs (Intel Xeon).", "levels of the glass in our DFT code, once with HSE06 and twice with dielectric-dependent PBE0, 6 runs (97 atoms): 328 to 853 s each on 16 vCPUs (Intel Xeon).", "melt and quench of the insulator on the channel with PET-MAD, 10 runs (273 atoms): 645 to 2,312 s each on 16 vCPUs (AMD EPYC, Intel Xeon).", "r²SCAN relaxation of the stack in our DFT code, 10 runs (369 atoms): 229 to 642 s each on 16 vCPUs (Intel Xeon)."]}